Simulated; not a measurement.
{"formula": "Sc3Ir2Ga3", "space_group": "P-62m", "property": "Bader charges", "method": {"name": "r²SCAN, with Bader's analysis of the density", "program": "our DFT code", "known_error": "In our tests on over 100 crystals, our DFT code's and VASP's mean charges of an element differed by 0.01 e in the median, and by about 0.3 e at most, in perchlorates, where our DFT code's match a calculation with all the electrons."}, "notes": ["A Bader charge is not an oxidation state: in a salt it's usually smaller, and in an alloy it also counts how the atoms share the space.", "Our own script averages the atoms' charges, and gives any maximum of the density on a bond between two like atoms of a non-metal or metalloid to those atoms.", "Electrons between the atoms, as in an electride, count as an atom's unless the density has a maximum there.", "The values leave out spin–orbit coupling."], "structure": {"cell": {"a": 7.003, "c": 3.358}, "sites": [["Sc", "3f", 0.4098, 0, 0], ["Ir", "2d", "1/3", "2/3", 0.5], ["Ga", "3g", 0.7649, 0, 0.5]], "relaxed_in": "r²SCAN", "starting_structure": "a calculated one from the Alexandria database"}, "values": {"mean_charges_e": {"Sc": 1.58, "Ir": -1.81, "Ga": -0.37}, "mean_basin_volumes_Å3": {"Sc": 10.5, "Ir": 24.7, "Ga": 20.6}}, "ground_state": {"method": "r²SCAN", "program": "our DFT code", "energy_above_hull_meV_per_atom": 156, "magnetic_order": "none"}, "run_times": {"this_property": ["Our DFT code, r²SCAN single point with Bader charges (8 atoms, 735 k-points): 40 s on 4 vCPUs (Intel Xeon)."]}}